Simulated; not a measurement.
{"formula": "Cu3PtO6", "space_group": "R3", "property": "phonon spectrum", "method": {"name": "harmonic phonons by finite displacements in r²SCAN", "program": "The DFT code for the forces and phonopy 4.13 for the dynamical matrices, with our own scripts for the force constants, their interpolation and the sums", "known_error": "In our tests on crystals that r²SCAN makes magnetic metals, the highest optical frequency at Γ, without any longitudinal shift, was typically 4% from the measured one and at worst 19% (12 crystals), but it gave a stable ferromagnet (hcp Co) a large imaginary mode in two programs. Those tests had phonopy's usual interpolation, and not this one, which hasn't been tested against measurement. It's least sure for the softest sound waves, which it can make too stiff or too soft, and so for the displacements, above all in layers, chains or molecules."}, "notes": ["The force constants are from frozen waves at 8 distinct wavevectors, on a superlattice that is at least 10 Å across.", "Its magnetic state has less symmetry than its space group, as has any distortion that comes with it, which can split modes, and where it makes two kinds of one named point, the softer is listed.", "The electrons are smeared by 0.15 eV, which weakens any anomaly that comes from the Fermi surface.", "The sums over the modes are given whether or not the crystal survives to each temperature, and leave out anharmonicity, thermal expansion, the electrons' part and the spins' part.", "The k-points can move a metal's low modes far: in our tests a denser mesh raised one by half in one metal, and made a large imaginary one real in another.", "The spectrum is that of this magnetic state, and weak moments that the real metal lacks could hide an instability.", "An instability that the Fermi surface causes between the calculated wavevectors could be missed, as could a weak one to a uniform strain.", "The Debye temperature is that of a Debye spectrum with the same mean frequency, and can lie far from the usual one, which rests on the sound waves.", "Wavevectors q are in the reciprocal axes of the conventional cell.", "The values leave out spin–orbit coupling.", "The remaining notes are on the crystal's structure and ground state.", "Without a U, r²SCAN can turn an insulating oxide or halide with moments into a metal.", "r²SCAN can give a metal moments that are too large, or that the real one lacks, and can choose the wrong order."], "caution": "Some of these results are doubtful; see the notes after them.", "structure": {"cell": {"a": 5.047, "c": 13.603}, "sites": [["Cu", "3a", 0, 0, 0], ["Cu", "3a", 0, 0, 0.2007], ["Cu", "3a", 0, 0, 0.4927], ["Pt", "3a", 0, 0, 0.6919], ["O", "9b", 0.0071, 0.6993, 0.5967], ["O", "9b", 0.0285, 0.3613, 0.7627]], "relaxed_in": "r²SCAN", "starting_structure": "a calculated one from the Alexandria database"}, "values": {"has_imaginary_modes": false, "highest_frequency_cm-1": 622, "optical_frequencies_at_gamma_cm-1": [163, 202, 210, 221, 225, 231, 256, 260, 274, 312, 313, 328, 346, 355, 414, 429, 442, 467, 500, 507, 523, 544, 547, 561, 585, 593, 615], "frequencies_at_zone_boundary_cm-1": {"q = (0, 0, 3/2)": [66, 91, 136, 144, 152, 174, 207, 239, 240, 247, 256, 258, 323, 335, 344, 356, 374, 384, 432, 441, 464, 488, 491, 518, 527, 556, 569, 583, 600, 602], "q = (1/2, 0, 1/2)": [82, 107, 117, 145, 157, 175, 212, 230, 238, 243, 251, 256, 296, 316, 346, 368, 383, 398, 429, 442, 452, 483, 488, 518, 533, 555, 572, 584, 594, 622], "q = (0, 1/2, 1)": [98, 114, 151, 165, 168, 176, 188, 196, 206, 234, 281, 289, 298, 315, 334, 357, 376, 386, 422, 455, 484, 488, 506, 528, 551, 561, 564, 575, 583, 615]}, "dispersion_cm-1": {"(ζ, 0, 0)": {"ζ = 0": [0, 0, 0, 163, 202, 210, 221, 225, 231, 256, 260, 274, 312, 313, 328, 346, 355, 414, 429, 442, 467, 500, 507, 523, 543, 547, 561, 585, 593, 615], "ζ = 3/4*": [86, 93, 140, 152, 163, 175, 206, 219, 231, 243, 255, 267, 296, 325, 348, 364, 376, 388, 424, 451, 468, 489, 496, 526, 542, 547, 568, 581, 598, 603], "ζ = 3/2": [98, 114, 151, 165, 168, 176, 188, 196, 206, 234, 281, 289, 298, 315, 334, 357, 376, 386, 422, 455, 484, 488, 506, 528, 551, 561, 564, 575, 583, 615]}, "(ζ, ζ, 0)": {"ζ = 0": [0, 0, 0, 163, 202, 210, 221, 225, 231, 256, 260, 274, 312, 313, 328, 346, 355, 414, 429, 442, 467, 500, 507, 523, 543, 547, 561, 585, 593, 615], "ζ = 1/3*": [107, 123, 131, 140, 160, 180, 192, 204, 237, 245, 255, 265, 299, 327, 348, 361, 372, 387, 431, 440, 471, 487, 499, 522, 538, 561, 570, 586, 594, 607], "ζ = 1/2": [104, 116, 152, 157, 166, 179, 189, 194, 211, 238, 262, 291, 299, 321, 339, 356, 365, 382, 431, 442, 486, 500, 507, 517, 544, 561, 575, 584, 594, 597]}, "(0, 0, ζ)": {"ζ = 0": [0, 0, 0, 163, 202, 210, 221, 225, 231, 256, 260, 274, 312, 313, 328, 346, 355, 414, 429, 442, 467, 500, 507, 523, 543, 547, 561, 585, 593, 615], "ζ = 3/4*": [40, 54, 101, 164, 172, 178, 213, 230, 240, 256, 265, 269, 313, 321, 340, 353, 365, 401, 428, 442, 467, 495, 498, 522, 533, 556, 563, 580, 595, 611], "ζ = 3/2": [66, 91, 136, 144, 152, 174, 207, 239, 240, 247, 256, 258, 323, 335, 344, 356, 374, 384, 432, 441, 464, 488, 491, 518, 527, 556, 569, 583, 600, 602]}}, "density_of_states": {"bin_width_cm-1": 40, "percent_of_modes": [0, 2, 5, 7, 7, 9, 9, 5, 7, 8, 4, 6, 7, 9, 10, 3]}, "mean_frequency_cm-1": 354, "mean_frequency_by_element_cm-1": {"Cu": 227, "Pt": 194, "O": 444}, "debye_temperature_of_the_mean_frequency_K": 679, "widest_gap_cm-1": 0, "zero_point_energy_meV_per_atom": 65.8, "vibrational_free_energy_meV_per_atom": {"50 K": 66, "100 K": 65, "200 K": 57, "298 K": 42, "600 K": -41, "1000 K": -206}, "vibrational_entropy_J_per_K_mol_atoms": {"50 K": 0.9, "100 K": 3.8, "200 K": 11.3, "298 K": 18.2, "600 K": 33.3, "1000 K": 45.5}, "isochoric_heat_capacity_J_per_K_mol_atoms": {"50 K": 2.1, "100 K": 6.9, "200 K": 15.0, "298 K": 19.2, "600 K": 23.3, "1000 K": 24.3}, "isochoric_specific_heat_at_298_K_J_per_g_K": 0.399, "mean_on_site_force_constant_N_per_m": {"Cu": 222, "Pt": 640, "O": 201}, "rms_displacement_along_one_axis_at_298_K_Å": {"Cu": 0.066, "Pt": 0.056, "O": 0.076}, "rms_displacement_along_one_axis_at_0_K_Å": {"Cu": 0.037, "Pt": 0.026, "O": 0.053}, "rms_displacement_by_axis_at_298_K_Å": {"Cu": {"c": 0.069, "perpendicular to c": 0.065}, "Pt": {"c": 0.057, "perpendicular to c": 0.055}, "O": {"c": 0.079, "perpendicular to c": 0.074}}}, "ground_state": {"method": "r²SCAN", "program": "dft", "energy_above_hull_meV_per_atom": 52, "magnetic_order": "antiferromagnetic", "kind_of_order_is_decided_in_this_method": false}, "notes_on_the_results": {"notes": ["For the interpolation, each force constant is shared among its pair's periodic images, with weights that fall as the seventh power of their distance, and the shares are then adjusted to meet Born and Huang's conditions of rotational invariance and zero stress. That leaves the modes at the superlattice's own wavevectors as they were calculated.", "The zone's boundary is listed only where a wave doubles the cell. The softest mode there has 55% of its kinetic energy on Pt, 25% on Cu and 20% on O, and moves the atoms mostly perpendicular to c.", "The spectrum has no gap wider than 6 cm⁻¹.", "It's calculated as a metal, without LO–TO splitting, so if the real crystal has a gap, the top of each band of modes may be too low.", "The forces are those of its calculated antiferromagnetic order at 0 K.", "The dispersion's lines are in the reciprocal axes of the conventional cell, and run from Γ up to the wave that doubles the primitive cell. A point with * is interpolated, which is least sure for the lowest branches, and can make a real mode imaginary, or an imaginary one real. The moments make some equivalent directions unlike. Each line is only one of those, and its indices don't say which.", "The remaining notes are on the crystal's structure and ground state.", "In its magnetic order, a distortion strains the crystal by up to 1.5% and shifts atoms by up to 0.04 Å, which is averaged out in the structure that is given."]}, "run_times": {"this_property": ["r²SCAN single point, 280 runs (spin-polarised): from 34 s (20 atoms, 384 k-points) to 3.8 min (40 atoms, 192 k-points) on 16 vCPUs, summing to 7.7 h.", "phonopy, phonon spectrum and thermal properties from given force constants (10 atoms): 2 s on 4 vCPUs (Intel Xeon).", "phonopy, phonon spectrum and thermal properties from given force constants (10 atoms): 6 s on 1 vCPU (Intel Xeon).", "phonopy, phonon density of states from given force constants (10 atoms): 2 s on 1 vCPU (Intel Xeon).", "phonopy, phonon dispersion from given force constants (10 atoms): 1 s on 1 vCPU (Intel Xeon).", "Together these used 123 vCPU-hours."]}}